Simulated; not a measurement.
{"formula": "Sc2ZnGa2", "space_group": "C2/m", "property": "magnetic moments under pressure", "method": {"name": "r²SCAN, from cells of slightly less and more volume with the shape and atoms relaxed, at 0 K", "program": "dft", "known_error": "In our tests of r²SCAN on three strongly magnetic metals, the net moment's fall with pressure was within 12% of the measured one in two of them, but three times too small in YFe₂, and in 29 crystals whose d ln m/d ln V was 1 or more, another meta-GGA found no magnetic order in half, and typically differed by a factor of two in the rest."}, "caution": "The crystal's structure or ground state is in some doubt; see the notes after the results.", "values": {"log_moment_slope_with_log_volume": 0.3, "hydrostatic_bulk_modulus_GPa": 88.4}, "structure": {"cell": {"a": 10.117, "b": 4.168, "c": 9.779, "beta": 117.11}, "sites": [["Sc", "4i", 0.0098, 0, 0.327], ["Sc", "4i", 0.1797, 0, 0.0953], ["Zn", "4i", 0.2781, 0, 0.6559], ["Ga", "4i", 0.3613, 0, 0.43], ["Ga", "4i", 0.4727, 0, 0.1156]], "relaxed_in": "r²SCAN", "starting_structure": "a calculated one from the Alexandria database"}, "ground_state": {"method": "r²SCAN", "program": "dft", "energy_above_hull_meV_per_atom": 32, "magnetic_order": "ferromagnetic", "kind_of_order_is_decided_in_this_method": false}, "notes_on_the_results": {"notes": ["With 2% less and more volume (steps of 0.02 in ln V), and the shape and atoms relaxed, in the same magnetic order, the pressure changes by +1.84 and −1.69 GPa, which is a bulk modulus of 88.4 GPa. Each 1% of volume changes a by 0.36%, b by 0.29% and c by 0.38%, and the angles too.", "The integral of the spin density's size, which is 0.14 μB per atom, changes by −0.55% when squeezed and by +0.66% when stretched, so d ln m/d ln V is 0.30. The net moment changes by −0.002 and +0.002 μB per formula unit.", "The remaining notes are on the crystal's structure and ground state.", "The magnetic order is undecided, since the lowest states are too close to rank with confidence. DFT often gives a metal weak moments that the real one lacks, so this one's may not be real."]}, "run_times": {"this_property": ["r²SCAN relaxation in a fixed cell, 7 runs (10 atoms, 540 k-points, spin-polarised): from 39 s (1 step) to 94 s (4 steps) on 16 vCPUs, summing to 8.2 min."]}}